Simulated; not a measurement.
{"fragment": "CH3Cl", "formula": "CH3Cl", "face": "Rh(100)", "about": "Part of a network of reactions for the thermal atomic layer deposition of Rh on itself. The slab was cut from the crystal at rev-vdW-DF2's lattice (a = 3.811 Å), and is 7.6 Å thick, with its lowest 60% of atoms held. In rev-vdW-DF2 its surface energy is 14% above that of the lowest face that was tried, (111). In rev-vdW-DF2's tests of this slab with Cl, CO and an adatom, a finer k-mesh than the energies' moved an energy of adsorption by up to 0.01 eV (0.6%), a wider cell (where the site was the same) by 0.007 eV (0.4%), and more held layers by 0.02 eV (1.1%), where the percentages are of those energies' mean size.", "method": "Plane-wave PAW DFT. rev-vdW-DF2 made the structures and vibrations, from starts that learned potentials proposed, and r²SCAN+rVV10, optB88-vdW and RPBE are single points on those structures. optB88-vdW is close kin to rev-vdW-DF2, so their agreement shows little, and RPBE has no dispersion, so it binds large fragments too weakly. A star marks what is adsorbed. Each fragment is alone in its cell on a clean face, where a film that grows is crowded and rough. Energies are electronic, with no zero-point energy unless they say so. The slab is Rh80, with its lowest 48 atoms held, in a cell of 1.16 nm² by 25 Å, with a dipole correction. Its k-mesh is 2×2 shifted for structures and 3×3 for energies, which are extrapolated from a Gaussian smearing of 0.2 eV. Each energy had a search for lower electronic states. rev-vdW-DF2's also tested for a magnet, and the other methods have spin only where it found one. Free molecules and solids were relaxed in rev-vdW-DF2 too, in cells and meshes of their own, and each method has one cutoff for them and the slab. Atoms count as bonded within 1.22 times the sum of their covalent radii plus 0.1 Å, and hollows of different stacking aren't told apart. Wavenumbers are with the slab held still, so by the reduced mass the stretch of a bond to one of its atoms is too low, by up to about half where that atom is much the lighter.", "search": "The learned potential PET-MAD relaxed 40 starts, which were made by docking it at random sites. It then tried 16 changes to the lowest. Another learned potential relaxed 96 more starts. DFT relaxed 5 of the proposed structures.", "known_errors": ["Against 9 binding energies of H, O and small molecules on Ru, Rh and Ir, derived from measurements, the mean absolute error was 0.33 eV (29% of the mean size) in rev-vdW-DF2, 0.49 (43%) in r²SCAN+rVV10, 0.33 (29%) in optB88-vdW and 0.29 (25%) in RPBE. In rev-vdW-DF2, all of them were too strong. RPBE's error is mostly that of NH₃ and two alkanes, which it binds too weakly or not at all. In rev-vdW-DF2, 7 differences between them of over 0.2 eV (0.61 on average) were 25% off, and 100% had the right sign. So rev-vdW-DF2 missed our pass mark (0.2 eV and 25%, with differences under 50% off and 85% right in sign). Trends between faces are barely tested. No measured case had a halogen, a precursor or a large ligand, or was on Mo or a compound.", "A random 75 early fragments were searched again, about three times as hard and from another seed. In rev-vdW-DF2 that found a state over 0.1 eV lower (3% of a mean formation energy) in 6 of them, by at most 0.8 eV. The larger ones among them had had about 50 to 65 starts on PET-MAD, where later ones have 112."], "adsorption_energy_eV": {"reaction": "CH3Cl(g) → CH3Cl*", "rev-vdW-DF2": -0.65, "r²SCAN+rVV10": -0.81, "optB88-vdW": -0.69, "RPBE": -0.01, "range": "0.80 eV, 148% of their mean size (0.16 eV without RPBE)", "signs": "too near zero to tell"}, "formation_energy_eV": {"reaction": "CH4(g) + HCl(g) → CH3Cl* + H2(g)", "rev-vdW-DF2": 0.2, "r²SCAN+rVV10": 0.14, "optB88-vdW": 0.14, "RPBE": 0.93, "range": "0.79 eV, 224% of their mean size (0.06 eV without RPBE)", "signs": "agree"}, "desorption": {"about": "Whole, by detailed balance with an ideal gas, assuming that every collision sticks with no barrier, on 15 sites a nm². It may react sooner. The adsorbate's atoms vibrate harmonically on a rigid slab, with imaginary modes and those under 50 cm⁻¹ raised to that, which understates the entropy of what is loosely bound.", "°C": [200, 300, 400], "rev-vdW-DF2_zero_point_change_on_adsorbing_eV": 0.02, "free_energy_of_adsorption_at_10_Pa_eV": {"rev-vdW-DF2": [0.44, 0.65, 0.86], "r²SCAN+rVV10": [0.28, 0.49, 0.7], "optB88-vdW": [0.4, 0.61, 0.82]}, "log10_rate_constant_per_s": {"rev-vdW-DF2": [8.7, 9.7, 10.4], "r²SCAN+rVV10": [7.0, 8.3, 9.2], "optB88-vdW": [8.3, 9.4, 10.1], "range": [1.7, 1.4, 1.2]}, "unbound_at_this_structure_or_too_weakly_bound_for_a_rate_in": ["RPBE"]}, "in_rev-vdW-DF2": {"bonded": "Cl to 1 Rh", "bonds_to_the_slab_Å": {"Cl5–Rh(s)": [2.43]}, "own_bonds_Å": {"C1–H2": 1.1, "C1–H3": 1.09, "C1–H4": 1.09, "C1–Cl5": 1.82}, "bader_charge_e": 0.07, "bader_charges_e": {"C1": 0.09, "H2": 0.07, "H3": 0.07, "H4": 0.06, "Cl5": -0.23}, "work_function_eV": {"clean": 5.37, "with_it": 4.67}, "d_band_centre_of_the_bonded_atoms_when_clean_eV": -1.7, "largest_move_of_a_slab_atom_Å": 0.09, "wavenumbers_cm-1": "29 41 56 124 131 172 628 978 983 1304 1401 1409 2961 3066 3079", "poses_and_their_eV_above_it_on_the_structures_mesh": [["Cl to 1 Rh", 0.0], ["Cl to 2 Rh", 0.0]], "structure_Å": "C1 0.00 0.00 3.25; H2 0.83 -0.61 2.87; H3 -0.96 -0.40 2.92; H4 0.04 0.13 4.33; Cl5 0.17 1.66 2.52; Rh(s) 0.12 1.49 0.09"}, "run_times": ["a search for a fragment's poses with the learned potential PET-MAD (85 atoms): 277 s on 16 vCPUs (Intel Xeon).", "relaxations with a learned potential, and not DFT (85 atoms): 9 s on one shared H100.", "rev-vdW-DF2 relaxation of a slab, 6 runs (80 to 85 atoms): 67 to 765 s each on 16 vCPUs (AMD EPYC, Intel Xeon).", "rev-vdW-DF2 single point on a slab, with a search for lower electronic states, 4 runs (80 to 85 atoms): 36 to 586 s each on 16 vCPUs (AMD EPYC, Intel Xeon).", "r²SCAN+rVV10 single point on a slab, with a search for lower electronic states, 2 runs (80 to 85 atoms): 157 to 357 s each on 16 vCPUs (AMD EPYC, Intel Xeon).", "optB88-vdW single point on a slab, with a search for lower electronic states, 2 runs (80 to 85 atoms): 92 to 129 s each on 16 vCPUs (Intel Xeon).", "RPBE single point on a slab, with a search for lower electronic states, 2 runs (80 to 85 atoms): 68 to 153 s each on 16 vCPUs (Intel Xeon).", "rev-vdW-DF2 force constants of an adsorbate by finite differences in the DFT code (85 atoms): 686 s on 16 vCPUs (AMD EPYC)."]}